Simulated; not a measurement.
{"formula": "ZrAu2", "space_group": "P6/mmm", "property": "electric field gradients and quadrupole couplings", "method": {"name": "r²SCAN", "program": "dft", "known_error": "These runs use's own PAW data, which differ from the ground state's."}, "notes": ["The gradients are for atoms at rest. Vzz is the tensor's principal value of largest size. A coupling is the size of eQVzz/h, for the isotope's tabulated quadrupole moment Q (Stone, IAEA, INDC(NDS)-0833, 2021).", "Spin–orbit coupling is left out, which can move the gradients at and beside Au. In our tests it moved some heavy elements' by next to nothing, and Bi's in Bi₂Se₃ by over half."], "caution": "Some of these results are doubtful; see the notes after them.", "structure": {"cell": {"a": 4.709, "c": 2.893}, "sites": [["Zr", "1a", 0, 0, 0], ["Au", "2d", "1/3", "2/3", 0.5]], "relaxed_in": "r²SCAN", "starting_structure": "a calculated one from the Alexandria database"}, "values": {"sites": {"Zr": {"Vzz_1e21_V_per_m2": 3.88, "asymmetry": 0.0, "isotope": "91Zr", "quadrupole_coupling_size_MHz": 16.5, "highest_NQR_line_MHz": 4.95}, "Au": {"Vzz_1e21_V_per_m2": 24.8, "asymmetry": 0.0, "Vzz_axis": "along c (towards a neighbouring Au)", "isotope": "197Au", "quadrupole_coupling_size_MHz": 328, "highest_NQR_line_MHz": 164}}}, "ground_state": {"method": "r²SCAN", "program": "dft", "energy_above_hull_meV_per_atom": 68, "magnetic_order": "none"}, "notes_on_the_results": {"notes": ["By Löwdin's projections in the DFT code, Au's d orbitals hold 9.61 electrons, and dxy + dx²−y² − (dxz + dyz)/2 − dz² is −0.04, with z along the axis of Vzz. These counts move charge from anions to cations, so they compare only between sites with like neighbours, and to about 0.03 electron. A positive imbalance makes Vzz more positive, but uneven p orbitals, which aren't counted, often outweigh it.", "The gradient at Au is less sure than the known error says. Those of linear gold(I) were 11 to 38% too small, and those of square-planar gold(III) up to 1.9 mm/s off, most of all where the measured one is near zero.", "At Zr, a coarser mesh of k-points may change the gradient by up to a quarter, or by 0.04 × 10²¹ V/m² where it is small.", "The remaining notes are on the crystal's structure and ground state.", "The crystal lies 68 meV per atom above another structure of this formula, one from the Materials Project in space group I4/mmm."]}, "run_times": {"this_property": ["r²SCAN single point with electric field gradients (3 atoms, 22,464 k-points): 21 s on 4 vCPUs (AMD EPYC).", "r²SCAN single point with electric field gradients on a coarser k-mesh as a check (3 atoms, 8,092 k-points): 12 s on 4 vCPUs (Intel Xeon).", "r²SCAN single point (3 atoms, 4,508 k-points): 17 s on 4 vCPUs (Intel Xeon).", "Together these used 3.3 vCPU-minutes."]}}